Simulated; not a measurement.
{"formula": "SrSiO3", "space_group": "P2_12_12_1", "property": "orbital make-up of the electronic states", "method": {"name": "r²SCAN, with Löwdin's projections of the states", "program": "our DFT code", "known_error": "In our tests on 61 crystals, our DFT code and VASP agreed within 0.05 eV on a centre and 1 point on a share nine times in ten, but another choice of orbitals often changes a share by 10 to 60% of itself, and typically moves a centre by 0.1 eV, or by 0.3 for an early metal's d and 0.7 for a metal's p."}, "notes": ["Our DFT code projects the states on free atoms' orbitals, made orthogonal by Löwdin's method, and our own script averages over energy, so counts and shares are approximate.", "A shell's centre is the mean energy of the middle 80% of its filled states, over all its element's atoms, and its marks are the means around their 10% and 90% points. Its count includes its share of the bonds, so a formally empty shell has one too.", "What a shell has below the lowest energy that is counted, as in the 2s bands of N, O and F, is left out, so its count can be short.", "Energies are from the valence-band top, and states are counted down to −12 eV. A shell may have gaps between its marks, so its centre is a mean and needn't be a level. Weight in a distant band can pull a mark far out, and the centre too.", "The shares of the highest filled and the lowest empty state are means over any states that are degenerate with them. Those within 0.3 eV can differ, since a flatter band nearby can outweigh that state.", "The empty d shell of Sr is projected on for the shares, and not for the counts.", "The d shell of Sr is wide enough to take in part of the neighbours' states, so its weight in the filled states can be too high.", "The remaining notes are on the crystal's structure and ground state.", "The gap in r²SCAN is typically 20 to 30% too narrow, by our tests."], "caution": "Some of these results are doubtful; see the notes after them.", "structure": {"cell": {"a": 4.415, "b": 5.367, "c": 11.998}, "sites": [["Sr", "4a", 0.2197, 0.1797, 0.3613], ["Si", "4a", 0.1724, 0.8109, 0.5759], ["O", "4a", 0.1947, 0.2812, 0.9521], ["O", "4a", 0.2342, 0.1035, 0.5886], ["O", "4a", 0.2519, 0.6266, 0.6761]], "relaxed_in": "r²SCAN", "starting_structure": "a calculated one from the Open Quantum Materials Database"}, "values": {"filled_shells": {"Si 3p": {"electrons_per_atom": 0.9, "centre_eV": -3.77, "lower_mark_eV": -6.6, "upper_mark_eV": -1.3}, "O 2p": {"electrons_per_atom": 5.2, "centre_eV": -2.0, "lower_mark_eV": -5.1, "upper_mark_eV": -0.3}}, "shares_within_0.3_eV_of_the_valence_band_top_percent": {"O 2p": 95, "Sr 4d": 2, "the rest": 2}, "shares_within_0.3_eV_of_the_conduction_band_bottom_percent": {"O 2p": 3, "Sr 4d": 3, "Si 3p": 1, "the rest": 93}, "shares_of_the_highest_filled_state_percent": {"O 2p": 97, "Sr 4d": 1, "the rest": 1}, "shares_of_the_lowest_empty_state_percent": {"Sr 4d": 2, "O 2p": 1, "Si 3p": 1, "the rest": 96}}, "ground_state": {"method": "r²SCAN", "program": "our DFT code", "energy_above_hull_meV_per_atom": 45, "magnetic_order": "none"}, "notes_on_the_results": {"notes": ["The rest of the states lies in shells that aren't named, such as most elements' outer s, or in no orbital, as between the atoms. At the conduction-band bottom it is so large that the named shells are a poor description. Most metals' empty p shells aren't projected on, so their neighbours' counts and shares take in part of that weight.", "The remaining notes are on the crystal's structure and ground state.", "The crystal lies 45 meV per atom above another structure of this formula, a measured one (COD 2006166) in space group C2/c."]}, "run_times": {"this_property": ["Our DFT code, r²SCAN single point with density of states, 2 runs (20 atoms, 90 k-points, 715-point k-mesh for the density of states): 41 to 49 s each on 16 vCPUs (AMD EPYC).", "Of these, the runs added for the analysis of the shells (methods run: r²SCAN) used 13 vCPU-minutes.", "Of these, the runs added for the analysis of the band edges (methods run: r²SCAN) used 11 vCPU-minutes.", "A calculation may also rest on runs that weren't added for it."]}}